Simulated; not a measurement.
{"formula": "Mo3S7Cl4", "space_group": "P2_1/c", "property": "orbital make-up of the electronic states", "method": {"name": "r²SCAN+rVV10, with Löwdin's projections of the states", "program": "our DFT code", "known_error": "In our tests on 61 crystals, our DFT code and VASP agreed within 0.05 eV on a centre and 1 point on a share nine times in ten, but another choice of orbitals often changes a share by 10 to 60% of itself, and typically moves a centre by 0.1 eV, or by 0.3 for an early metal's d and 0.7 for a metal's p."}, "notes": ["Our DFT code projects the states on free atoms' orbitals, made orthogonal by Löwdin's method, and our own script averages over energy, so counts and shares are approximate.", "A shell's centre is the mean energy of the middle 80% of its filled states, over all its element's atoms, and its marks are the means around their 10% and 90% points. Its count includes its share of the bonds, so a formally empty shell has one too.", "Energies are from the valence-band top, and states are counted down to −17 eV. A shell may have gaps between its marks, so its centre is a mean and needn't be a level. Weight in a distant band can pull a mark far out, and the centre too.", "The shares of the highest filled and the lowest empty state are means over any states that are degenerate with them. Those within 0.3 eV can differ, since a flatter band nearby can outweigh that state.", "The rest of the states lies in shells that aren't named, such as most elements' outer s, or in no orbital, as between the atoms. Most metals' empty p shells aren't projected on, so their neighbours' counts and shares take in part of that weight.", "The remaining notes are on the crystal's structure and ground state.", "The gap in r²SCAN+rVV10 is typically 20 to 30% too narrow, by our tests."], "structure": {"cell": {"a": 9.395, "b": 12.113, "c": 13.901, "beta": 123.32}, "sites": [["Mo", "4e", 0.0981, 0.1626, 0.2755], ["Mo", "4e", 0.1413, 0.1163, 0.7818], ["Mo", "4e", 0.3799, 0.2472, 0.2927], ["S", "4e", 0.0914, 0.2158, 0.9083], ["S", "4e", 0.096, 0.2321, 0.6331], ["S", "4e", 0.1226, 0.7047, 0.7528], ["S", "4e", 0.3193, 0.0456, 0.2783], ["S", "4e", 0.3848, 0.1212, 0.4273], ["S", "4e", 0.3997, 0.047, 0.7925], ["S", "4e", 0.436, 0.1193, 0.9356], ["Cl", "4e", 0.0301, 0.0164, 0.3766], ["Cl", "4e", 0.1256, 0.5513, 0.3888], ["Cl", "4e", 0.3121, 0.7154, 0.0931], ["Cl", "4e", 0.4343, 0.2383, 0.1367]], "relaxed_in": "r²SCAN+rVV10", "starting_structure": "a measured one from the Crystallography Open Database"}, "values": {"filled_shells": {"Mo 4d": {"electrons_per_atom": 5.0, "centre_eV": null, "lower_mark_eV": null, "upper_mark_eV": -0.3}, "S 3p": {"electrons_per_atom": 4.1, "centre_eV": -3.79, "lower_mark_eV": null, "upper_mark_eV": -1.1}, "Cl 3p": {"electrons_per_atom": 5.4, "centre_eV": -2.56, "lower_mark_eV": -4.7, "upper_mark_eV": -0.7}}, "shares_within_0.3_eV_of_the_valence_band_top_percent": {"Mo 4d": 54, "Cl 3p": 23, "S 3p": 20, "the rest": 2}, "shares_within_0.3_eV_of_the_conduction_band_bottom_percent": {"Mo 4d": 43, "S 3p": 43, "Cl 3p": 6, "the rest": 8}, "shares_of_the_highest_filled_state_percent": {"Mo 4d": 56, "Cl 3p": 27, "S 3p": 15, "the rest": 2}, "shares_of_the_lowest_empty_state_percent": {"S 3p": 60, "Mo 4d": 28, "Cl 3p": 4, "the rest": 8}}, "ground_state": {"method": "r²SCAN+rVV10", "program": "our DFT code", "energy_above_hull_meV_per_atom": 0, "magnetic_order": "none"}, "notes_on_the_results": {"notes": ["Part of Mo 4d lies far down, among the s bands, which pull its lower mark down to −8.5 eV, and can pull its centre too, which comes out at −2.97 eV, so neither is given as a value.", "Part of S 3p lies far down, among the s bands, which pull its lower mark down to −7.0 eV, so that isn't given as a value."]}, "run_times": {"this_property": ["Our DFT code, r²SCAN+rVV10 single point with density of states (56 atoms, 3×3×3 k-mesh, 150-point k-mesh for the density of states): 4.8 min on 16 vCPUs (AMD EPYC)."]}}